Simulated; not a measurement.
{"formula": "ScPaI6", "space_group": "C2/m", "property": "band gap", "method": {"name": "HSE06, without phonons or spin–orbit coupling", "program": "dft", "known_error": "We have no test on such magnets, and in our tests on four magnetic dioxides of actinides HSE06 missed the measured gap by 0.3 eV on average."}, "notes": ["Whether the gap is direct is judged in the zone of the magnetic cell, which is twice as large as the crystal's primitive cell and folds its bands.", "Spin–orbit coupling, which is left out, splits a partly filled f shell, and may change this gap markedly.", "The remaining notes are on the crystal's structure and ground state.", "Few compounds of Pa have been made, so a missing competing phase is likelier than usual.", "A partly filled 5f shell has several states in r²SCAN, and a calculation can end in one that is up to 0.1 eV per atom above the lowest, with another gap and another ranking of the magnetic orders.", "r²SCAN puts the filled 5f levels of protactinium too high and the empty ones too low, so the real gap may be much wider than r²SCAN's, as it was by 1.5 to 2 eV in our tests of three dioxides.", "r²SCAN+rVV10 can choose the wrong magnetic order, or give one to a crystal that really has none."], "caution": "The crystal's structure or ground state is in some doubt; see the notes after the results.", "values": {"band_gap_eV": 0.97, "gap_type": "indirect", "least_direct_gap_eV": 1.09, "band_gap_with_spin_orbit_eV": null}, "structure": {"cell": {"a": 7.313, "b": 12.921, "c": 7.308, "beta": 110.32}, "sites": [["Sc", "2a", 0, 0, 0], ["Pa", "2d", 0, 0.5, 0.5], ["I", "4i", 0.2471, 0, 0.7565], ["I", "8j", 0.2356, 0.1656, 0.2397]], "relaxed_in": "r²SCAN+rVV10", "starting_structure": "a calculated one from the Alexandria database"}, "ground_state": {"method": "r²SCAN+rVV10", "program": "dft", "energy_above_hull_meV_per_atom": 71, "band_gap_eV": 0.42, "band_gap_with_spin_orbit_eV": 0.45, "magnetic_order": "antiferromagnetic", "kind_of_order_is_decided_in_this_method": false}, "notes_on_the_results": {"notes": ["HSE06 with spin–orbit coupling isn't set up here for magnets. The change that the coupling makes in r²SCAN+rVV10 would leave a gap of 0.99 eV, but what it does to this partly filled shell there needn't hold in HSE06.", "The remaining notes are on the crystal's structure and ground state.", "The ground state's moments on protactinium are the spins alone, without the orbital moments that spin–orbit coupling brings. The real moments on protactinium, and their order, may be quite different, or they may vanish.", "The magnetic order is undecided, since the lowest states are too close to rank with confidence.", "The gap depends on the order: in r²SCAN+rVV10 and on the same k-points, another state, with a net moment of 2.0 μB per formula unit, has a gap that is 0.09 eV narrower."]}, "run_times": {"this_property": ["HSE06 single point with band energies (16 atoms, 12 k-points, bands at 8 k-points, spin-polarised): 11 min on 32 vCPUs (Intel Xeon).", "PBEsol+U single point, 3 runs (16 atoms, 4 k-points, spin-polarised): 27 s to 4.7 min each on 4 vCPUs (Intel Xeon), summing to 6.3 min.", "PBEsol+U search for the lowest filling of the orbitals (16 atoms, 4 k-points, spin-polarised, light settings): 4.7 min on 4 vCPUs (Intel Xeon).", "HSE06 single point with band energies, with its SCF unconverged, 2 runs (16 atoms, 12 k-points, bands at 8 k-points, spin-polarised): 2.7 to 5.2 min each on 32 vCPUs (Intel Xeon).", "Together these used 11 vCPU-hours."]}}